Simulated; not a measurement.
{"formula": "Cu2Au6Zn", "space_group": "P4_2/mnm", "property": "electric field gradients and quadrupole couplings", "method": {"name": "r²SCAN", "program": "dft", "known_error": "These runs use's own PAW data, which differ from the ground state's."}, "notes": ["The gradients are for atoms at rest. Vzz is the tensor's principal value of largest size. A coupling is the size of eQVzz/h, for the isotope's tabulated quadrupole moment Q (Stone, IAEA, INDC(NDS)-0833, 2021). A site's number counts its element's sites in the structure's order.", "Spin–orbit coupling is left out, which can move the gradients at and beside Au. In our tests it moved some heavy elements' by next to nothing, and Bi's in Bi₂Se₃ by over half."], "caution": "Some of these results are doubtful; see the notes after them.", "values": {"sites": {"Cu": {"Vzz_1e21_V_per_m2": -0.8, "asymmetry": 0.19, "isotope": "63Cu", "quadrupole_coupling_size_MHz": 4.25, "highest_NQR_line_MHz": 2.14}, "Au1": {"Vzz_1e21_V_per_m2": -5.13, "asymmetry": 0.76, "Vzz_axis": "at right angles to c", "isotope": "197Au", "quadrupole_coupling_size_MHz": 67.8, "highest_NQR_line_MHz": 37.0}, "Au2": {"Vzz_1e21_V_per_m2": 5.84, "asymmetry": 0.0, "Vzz_axis": "at right angles to c", "isotope": "197Au", "quadrupole_coupling_size_MHz": 77.2, "highest_NQR_line_MHz": 38.6}, "Zn": {"Vzz_1e21_V_per_m2": 1.84, "asymmetry": 0.59, "isotope": "67Zn", "quadrupole_coupling_size_MHz": 5.41, "highest_NQR_line_MHz": 1.53}}}, "structure": {"cell": {"a": 8.342, "c": 4.086}, "sites": [["Cu", "4f", 0.3157, 0.3157, 0], ["Au", "4g", 0.3579, 0.6421, 0], ["Au", "8i", 0.0141, 0.6769, 0], ["Zn", "2a", 0, 0, 0]], "relaxed_in": "r²SCAN", "starting_structure": "a calculated one from the Alexandria database"}, "ground_state": {"method": "r²SCAN", "program": "dft", "energy_above_hull_meV_per_atom": 5, "magnetic_order": "none"}, "notes_on_the_results": {"notes": ["At Au1, a coarser mesh of k-points changes the gradient by 18%.", "At Au2, a coarser mesh of k-points changes the gradient by 6%.", "By Löwdin's projections in the DFT code, Au1's d orbitals hold 9.77 electrons, and dxy + dx²−y² − (dxz + dyz)/2 − dz² is 0.00, with z along the axis of Vzz; Au2's d orbitals hold 9.78 electrons, and dxy + dx²−y² − (dxz + dyz)/2 − dz² is 0.00, with z along the axis of Vzz. These counts move charge from anions to cations, so they compare only between sites with like neighbours, and to about 0.03 electron. A positive imbalance makes Vzz more positive, but uneven p orbitals, which aren't counted, often outweigh it.", "The gradient at Au1 and Au2 is less sure than the known error says. Those of linear gold(I) were 11 to 38% too small, and those of square-planar gold(III) up to 1.9 mm/s off, most of all where the measured one is near zero.", "At Cu and Zn, a coarser mesh of k-points may change the gradient by up to a quarter, or by 0.04 × 10²¹ V/m² where it is small.", "The remaining notes are on the crystal's structure and ground state.", "The crystal lies 5 meV per atom above another structure of this formula, one built by analogy with a form of Pd₆Cu₂Zn, in space group Fmmm."]}, "run_times": {"this_property": ["r²SCAN single point with electric field gradients (18 atoms, 648 k-points): 2.5 min on 4 vCPUs (Intel Xeon).", "r²SCAN single point with electric field gradients on a coarser k-mesh as a check (18 atoms, 300 k-points): 30 s on 4 vCPUs (Intel Xeon).", "r²SCAN single point (18 atoms, 300 k-points): 42 s on 4 vCPUs (AMD EPYC).", "Together these used 15 vCPU-minutes."]}}